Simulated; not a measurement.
{"formula": "Mg", "space_group": "P6_3/mmc", "property": "vacancy", "of": {"defect": "Mg vacancy", "charge": 0}, "method": {"name": "r²SCAN supercell, relaxed in a fixed cell", "program": "dft", "known_error": "In 25 pure metals the vacancy's energy was 0.3 eV from the measured one on average and up to 1.1 eV off; no alloy or metallic compound was checked, and of magnetic compounds only two oxides, whose O vacancies were 0.3 and 0.9 eV too high."}, "notes": ["It is in a supercell of 48 atoms that repeats every 10.3 Å.", "Its cell was run without spin, so no moment was looked for."], "values": {"formation_energy_with_its_atom_put_in_its_element_eV": 0.96, "the_same_with_no_atom_moved_eV": 0.97, "element_as": "hcp Mg (space group P6_3/mmc)", "change_of_net_moment_muB": null}, "measured": ["Measured on Mg (hcp, P63/mmc): vacancy formation energy 0.79 eV (one of two values listed).", "Measured on Mg (hcp, P63/mmc): vacancy formation energy 0.89 eV.", "Measured on Mg (hcp, P63/mmc): vacancy formation energy 0.89 eV (one of two values listed)."], "structure": {"cell": {"a": 3.18, "c": 5.155}, "sites": [["Mg", "2c", "1/3", "2/3", 0.25]], "relaxed_in": "r²SCAN", "starting_structure": "a measured one from the Crystallography Open Database"}, "ground_state": {"method": "r²SCAN", "program": "dft", "energy_above_hull_meV_per_atom": 0, "magnetic_order": "none"}, "notes_on_the_results": {"notes": ["Relaxing moves the nearest atoms: 12 Mg by 0.03 Å inwards.", "A learned potential (PET-OMat) gave DFT its first guess, and found no other low minimum by pushing the atoms around this vacancy."]}, "run_times": {"this_property": ["The learned potential PET-OMat, relaxations of a supercell with a vacancy (47 atoms, 1 defect position): 29 s on 16 vCPUs (AMD EPYC).", "r²SCAN relaxation in a fixed cell, 2 runs (3×3×3 k-mesh): 11 s (48 atoms, 3 steps) and 21 s (47 atoms, 2 steps) on 16 vCPUs.", "r²SCAN single point, 2 runs (2 atoms): 3 s (648 k-points) and 7 s (3,888 k-points) on 4 vCPUs (Intel Xeon).", "r²SCAN single point, 2 runs (47 atoms): 24 s (3×3×3 k-mesh) and 87 s (162 k-points) on 16 vCPUs (Intel Xeon).", "Together these used 47 vCPU-minutes.", "Its runs, timed or not, include those on the perfect crystal, but not any shared ones behind its element's energy."]}}